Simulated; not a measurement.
{"material": "amorphous Si₇₅Zr₂₅ oxynitride with 14% N", "nominal_atomic_percent": {"N": 9.12, "O": 56.03, "Si": 26.14, "Zr": 8.71}, "how_its_cells_were_made": "The learned potential PET-MAD-S 1.6 cooled 6 melts of about 100 atoms (starting temperature 3800 to 4500 K) at 83 to 99 K/ps, with its pressure corrected to DFT's, to 45% of their starting temperature, and then to 300 K in a few ps. VASP, in r²SCAN+rVV10 without spin, then relaxed each glass's atoms and volume at 0 K. Springs kept the hot anions from pairing. So fast a quench leaves more disorder than a real glass has, and the composition may really crystallise or unmix.", "cell": "Number 3 of 6. One cell's values scatter about the glass's.", "atoms_in_the_cell": {"N": 10, "O": 57, "Si": 27, "Zr": 9}, "structure": {"method": "A learned potential's quench, last relaxed in r²SCAN+rVV10 by our DFT code.", "cubic_cell_side_angstrom": 11.365, "positions_angstrom": {"N": [[6.35, 7.31, 4.34], [0.98, 8.55, 9.52], [3.38, 2.38, 6.46], [5.7, 0.62, 6.98], [5.62, 1.12, 10.47], [3.37, 0.85, 0.11], [7.65, 10.92, 9.09], [10.39, 1.24, 2.77], [7.65, 10.69, 2.73], [1.51, 1.64, 4.07]], "O": [[1.18, 3.14, 9.66], [10.15, 3.77, 9.3], [0.8, 0.11, 0.77], [0.32, 7.29, 0.31], [10.38, 1.86, 0.19], [2.26, 0.32, 9.19], [10.54, 10.98, 9.46], [6.0, 8.12, 8.36], [10.9, 6.06, 5.06], [7.66, 7.05, 1.82], [7.57, 9.29, 0.39], [6.34, 9.77, 5.77], [8.62, 7.0, 6.05], [2.6, 11.07, 2.52], [5.66, 5.53, 8.86], [0.76, 3.8, 7.31], [8.0, 0.4, 5.21], [3.96, 7.32, 9.9], [10.07, 4.89, 1.08], [5.76, 5.28, 2.31], [2.76, 10.72, 5.01], [5.77, 3.28, 7.46], [2.7, 6.35, 0.96], [5.62, 0.49, 4.24], [4.47, 10.5, 9.22], [10.72, 8.19, 3.04], [11.0, 3.67, 4.05], [10.71, 6.67, 7.63], [10.39, 1.3, 5.22], [0.85, 5.7, 2.81], [0.46, 0.89, 7.32], [9.38, 8.78, 8.74], [5.38, 0.25, 1.68], [1.71, 8.32, 4.58], [1.9, 4.67, 4.96], [6.47, 7.1, 10.77], [1.4, 3.92, 1.0], [2.65, 9.59, 0.39], [9.62, 10.9, 7.12], [1.94, 9.41, 7.03], [9.17, 7.3, 11.2], [3.96, 1.88, 8.77], [9.81, 10.61, 1.31], [4.93, 3.23, 3.94], [0.31, 10.44, 4.01], [8.0, 2.25, 9.68], [4.11, 8.51, 5.58], [10.65, 8.57, 5.62], [9.38, 2.19, 7.41], [5.26, 9.49, 3.32], [5.06, 2.88, 1.29], [3.27, 4.41, 2.62], [7.9, 0.55, 0.26], [7.85, 5.47, 3.97], [6.47, 5.51, 6.35], [0.4, 5.54, 9.75], [7.99, 4.39, 8.13]], "Si": [[2.37, 11.09, 0.91], [8.17, 10.6, 1.12], [6.44, 4.69, 7.74], [7.66, 7.68, 0.28], [8.82, 3.1, 8.62], [6.81, 6.29, 2.99], [5.97, 10.91, 2.96], [3.95, 0.57, 9.84], [5.47, 7.04, 9.45], [4.79, 2.01, 7.31], [2.08, 5.15, 1.77], [10.27, 1.0, 6.83], [0.32, 4.26, 8.77], [4.92, 1.38, 0.63], [7.38, 6.31, 5.32], [10.24, 7.07, 6.17], [10.71, 0.65, 1.18], [6.45, 0.13, 5.57], [7.26, 0.87, 10.16], [0.5, 5.03, 4.31], [11.23, 2.07, 3.98], [0.19, 8.77, 4.27], [1.8, 11.34, 3.89], [9.25, 10.38, 8.69], [4.85, 3.93, 2.5], [2.64, 9.2, 5.63], [5.49, 8.73, 4.74]], "Zr": [[2.33, 7.83, 10.95], [10.71, 7.42, 9.56], [11.12, 3.66, 11.35], [9.34, 11.19, 3.84], [6.0, 10.09, 8.12], [1.94, 2.13, 8.0], [10.38, 6.78, 1.55], [3.03, 3.07, 4.64], [0.95, 10.31, 8.59]]}}, "density": {"method": "The volume that VASP's r²SCAN+rVV10 gave after the learned potential's quench.", "known_error": "It was 4% from the measured density (root mean square) in 45 oxide glasses and dense films.", "g_per_cm3": 2.98}, "thermal_conductivity": {"method": "Calculated by the harmonic theory of Allen and Feldman, in r²SCAN+rVV10 without spin, by our plane-wave PAW DFT code. That relaxed the cell's atoms again at its volume, to 0.003 eV/Å, and found its force constants by perturbation theory, at 500 eV and Γ. They were interpolated to 4×4×4 wavevectors, with the long-ranged forces of the Born charges. A mode's diffusivity sums its couplings to the others by the heat flux, and we gave that sum's delta function a Gaussian's standard deviation of 1.4 meV, which is four spacings of the lower half of the modes. The modes have Bose–Einstein statistics, and the structure is frozen at every temperature. Anharmonicity, the long free paths of sound waves, any electrons' heat and a film's interfaces are left out.", "known_error": "It usually reads low, and it failed its check on films. For about 55 bulk oxide glasses at room temperature, it gave a median 0.8 of the measured value, and 0.65 to 1.1 for eight in ten. About a quarter of those were measured as diffusivities, which we multiplied by our own heat capacities. For 19 oxide and nitride films the median was 0.8 too, but that range was 0.5 to 1.6, and it predicted the changes between one laboratory's films no better than assuming none. In–Zn and In–Ga–Zn oxides read 0.45 to 0.75, and no oxide of Hf or Zr could be checked. Other temperatures are nearly unchecked, and the cold values can be much lower still, as Si₃N₄'s was at 100 K.", "at_300_k_w_per_m_k": 0.809, "along_x_y_and_z_at_300_k_w_per_m_k": [0.799, 0.804, 0.825], "by_temperature_w_per_m_k": {"100 K": 0.414, "150 K": 0.567, "200 K": 0.673, "250 K": 0.75, "300 K": 0.809, "400 K": 0.891, "500 K": 0.943, "600 K": 0.977}}, "dielectric_response": {"method": "Perturbation theory in r²SCAN+rVV10 by our DFT code, on a shifted 2×2×2 mesh, with the ions' part from the harmonic modes at Γ. One soft mode can dominate that part in a cell.", "known_error": "These weren't themselves checked against measurements. In 356 oxide cells both constants were a median 2% above those of a method in VASP, whose static constant erred by about 25% against measured oxides. That one was 1.6 to 1.8 times too high for five of nine films with much La or Zr, and only 0.4 to 0.6 of the four highest measured constants, those of Nb₂O₅, SrTa₂O₆, LaLuO₃ and a bismuth borate.", "electronic_dielectric_constant": 2.86, "static_dielectric_constant": 6.56, "mean_born_charges_e": {"N": -2.32, "O": -1.87, "Si": 3.36, "Zr": 4.34}}, "run_times": ["r²SCAN+rVV10 relaxation, perturbation theory with a field and Allen–Feldman sums in our DFT code (103 atoms): 546 s on 16 vCPUs (AMD EPYC)."]}